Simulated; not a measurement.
{"formula": "Ba2Bi2O7", "space_group": "Imma", "property": "point defect", "of": {"defect": "K on Ba's site", "site": ["Ba", "4c", 0.25, 0.25, 0.25]}, "method": {"name": "DD-RSH-CAM supercell at one k-point, with the atoms held where r²SCAN left them after a search in PBEsol, and corrected for its size", "program": "VASP 6.6.1, with our DFT code for the band gap and the permittivities, and pydefect 0.10.1 for the correction", "known_error": "Four deep acceptors' levels were 0.4 to 1.2 eV deeper than measured."}, "notes": ["This K has no valence electron left to give once the defect's charge is −1, so at +1 the further holes are on the host's atoms. Only the nearest neighbours are listed, so longer bonds may be left out.", "In our tests on nine oxides of Zn, Cd or main-group metals, DD-RSH-CAM's gap was always wider than the measured one, by 0.7 eV on average. So this gap may be too wide, and levels may lie nearer one edge or both than is given."], "caution": "Some of these results are doubtful; see the notes after them.", "structure": {"cell": {"a": 8.011, "b": 11.038, "c": 8.175}, "sites": [["Ba", "4a", 0, 0, 0], ["Ba", "4c", 0.25, 0.25, 0.25], ["Bi", "4b", 0, 0, 0.5], ["Bi", "4d", 0.25, 0.25, 0.75], ["O", "4e", 0, 0.25, 0.8512], ["O", "8h", 0, 0.0915, 0.2851], ["O", "16j", 0.204, 0.1192, 0.5673]], "relaxed_in": "r²SCAN", "starting_structure": "a guess, made by putting other elements into another crystal's structure, and relaxing or resizing it with learned potentials"}, "values": {"host_band_gap_eV": 2.31, "stable_charges": [1, 0, -1], "transition_levels": [{"charges": "+1/0", "above_valence_band_eV": 1.13, "below_conduction_band_eV": 1.17}, {"charges": "0/-1", "above_valence_band_eV": 1.4, "below_conduction_band_eV": 0.9}]}, "ground_state": {"method": "r²SCAN", "program": "our DFT code", "energy_above_hull_meV_per_atom": 0, "magnetic_order": "none"}, "notes_on_the_results": {"notes": ["Charges from +3 to −1 were calculated, in a supercell of 88 atoms whose images lie 11.4 Å apart. There, at one mean-value k-point, away from Γ, VASP relaxed 16 defect structures with PBEsol, and then, with r²SCAN, the best at each charge that the defect held. A relaxation stops, often at its first step in the second functional, once it is predicted to gain under 4 meV more in the first or 8 meV in the second, and that gain is counted. One that runs out of steps may have up to 50 meV left. The size correction (after Kumagai and Oba) uses a static permittivity of 16.5 to 19.4 by axis. Of two sites it is on the one that is lowest at a charge of −1, by 0.09 eV in PBEsol. Its other charges were started only there, and on another site its levels may differ.", "VASP then ran DD-RSH-CAM on four of the defect's structures and on the perfect cell, with the atoms held. Those are the states that were stable in r²SCAN or might become so, and the hybrid hasn't tested any other charge. The valence-band top is the perfect cell's highest level, moved by r²SCAN's step from its k-point to the true top, and the gap of 2.3 eV is DD-RSH-CAM's by our DFT code. These values leave out spin–orbit coupling, which widens the ground state's gap by 0.03 eV. DD-RSH-CAM's share of exact exchange falls from 100% at short range to 19% at long range, which is the inverse of the crystal's electronic permittivity, and is half way between at 0.4 Å.", "As the Fermi level rises through the gap, the defect's charge goes from +1 to 0, then −1. (+1/0) lies 1.13 eV above the valence-band top and 1.17 eV below the conduction-band bottom. (0/−1) lies 1.40 eV above the valence-band top and 0.90 eV below the conduction-band bottom.", "Counting from the valence-band top, the study from r²SCAN's energies, in HSE06's gap of 1.4 eV, has (+1/−1) at 0.58 eV. That puts (+1/−1) 0.85 eV below HSE06's conduction-band bottom.", "At a charge of −1, it has 8 O at 2.72 to 3.13 Å, where Ba had 8 O at 2.67 to 2.99 Å. At a charge of 0, with one unpaired electron and 74% of the atoms' spin on one O, it has 7 O at 2.65 to 3.15 Å, where Ba had 8 O at 2.67 to 2.99 Å (of which 1 O is now 3.44 Å away). At a charge of +1, it has 7 O at 2.54 to 2.96 Å, where Ba had 8 O at 2.67 to 2.99 Å (of which 1 O is now 3.24 Å away), and lies 0.3 Å off the site, and one O atom has moved 0.8 Å off its site, and two O have formed a bond of 1.57 Å.", "At a charge of 0, DD-RSH-CAM leaves a force of 1.8 eV/Å, net of any in the perfect cell, on an atom, so that state might gain up to some tenths of an eV by relaxing.", "The remaining notes are on the crystal's structure and ground state.", "At its size, the gap in r²SCAN is typically 20 to 40% too narrow, by our tests, and can be under half the real one."]}, "run_times": {"this_property": ["Our DFT code, r²SCAN DFPT permittivity and Born charges with their ground state (22 atoms, 4×4×4 k-mesh, further k-points of its own for the field's response): 86 s on 16 vCPUs (AMD EPYC).", "Our DFT code, RPA@r²SCAN dielectric matrix at one q-point with its ground state (22 atoms, 1 k-point, 1,508 empty bands, 150 eV screening cutoff): 50 s on 16 vCPUs (Intel Xeon).", "Our DFT code, DD-RSH-CAM single point (22 atoms, 48 k-points): 48 min on 16 vCPUs (Intel Xeon).", "Our DFT code, DD-RSH-CAM's screened stand-in single point with band energies (22 atoms, 48 k-points, bands at 3 k-points): 45 min on 16 vCPUs (Intel Xeon).", "Our DFT code, r²SCAN single point (22 atoms, 3×3×3 k-mesh): 15 s on 4 vCPUs (AMD EPYC).", "Our DFT code, HSE06 single point with band energies (22 atoms, 48 k-points, bands at 3 k-points): 19 min on 16 vCPUs (AMD EPYC).", "Our DFT code, r²SCAN single point with band energies (22 atoms, 4×4×4 k-mesh, bands at 4 k-points): 18 s on 4 vCPUs (AMD EPYC).", "Our DFT code, r²SCAN DFPT Γ-point phonons, permittivity and Born charges with their ground state (22 atoms, 4×4×4 k-mesh, further k-points of its own for the field's response): 2.5 min on 16 vCPUs (AMD EPYC).", "pydefect, finite-size charge corrections, 28 runs: 2 to 5 s each on 4 vCPUs, summing to 79 s.", "Its runs, timed or not, include those on the perfect crystal, and the semilocal search for the defect's structures."]}}